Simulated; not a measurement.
{"material": "amorphous Sn₇₀Ga₁₈W₁₂ oxide", "family": "amorphous oxide semiconductors", "design": {"base": "Sn", "second": "Ga", "second_percent": 18, "third": "W", "third_percent": 12, "fourth": null, "fourth_percent": 0}, "nominal_atomic_percent": {"Ga": 5.94, "O": 67.0, "Sn": 23.1, "W": 3.96}, "method": "One cell of this glass, which learned potentials quenched from the melt and DFT then relaxed. One cell's values scatter about the glass's. Springs kept the hot anions from pairing. So fast a quench leaves more disorder than a real glass has, and the composition may really crystallise or unmix. VASP then calculated the cells in r²SCAN+rVV10 at one k-point, without spin. A cell counts as relaxed if no force is over 0.15 eV/Å. A learned potential proposes how the ions follow a strain or a field, and directions in which it slides are pinned. That can leave one cell's modulus a fifth too high. The moduli are Voigt's averages, an upper bound. Neighbours are counted within 1.32 times the cation's usual distance to its three nearest anions, and their means are over the cations. The mean bond length averages each kind of bond's median. The formation energy is from the elements' crystals and molecules, whose runs had their own cutoff and k-meshes, with no correction. The electrons' responses are plain r²SCAN's. The spectrum is of independent electrons on a finer mesh, with the empty bands raised by HSE06's shift. Tauc's line is fitted where α is 30,000 to 200,000 per cm, and no gap is given where it ends well below the cells' lowest transitions. The index is at 633 nm, from ε∞ in a finite field, with that spectrum's dispersion.", "check_against_measurements": {"summary": "Against measurements on dense films and bulk glasses of oxides and oxynitrides, this method's mean error, and its root-mean-square error in a change, were: density 1% low and 5% (45 cases); Young's modulus 18% low and 21% (29 cases); index 1% high and 3% (34 cases); dielectric constant κ 3% low and 37% (76 cases); Tauc gap 13% low and 23% (31 cases, and 1 with no value). Over amorphous materials of all sorts, they were 1% high and 2% for 50 bond lengths, and 1% high and 13% for 53 coordination numbers. No formation energy or thermal conductivity was compared.", "properties": {"density": {"bar": "met", "least_change_taken_as_resolved": "12%"}, "Young's modulus": {"bar": "missed, with an error in a change of 21% (23% among films), against a bar of 11% and 64% for predicting no change", "least_change_taken_as_resolved": "26%"}, "refractive index": {"bar": "missed, with an error in a change of 4.1% among films, against a bar of 3.5% and 19% for predicting no change", "least_change_taken_as_resolved": "7%"}, "dielectric constant κ": {"bar": "missed, with an error in a change of 37% (45% among films), against a bar of 15% and 90% for predicting no change", "least_change_taken_as_resolved": "57%"}, "mean bond length": {"bar": "missed, with an error in a change of 2.7% among films, against a bar of 2% and 22% for predicting no change", "least_change_taken_as_resolved": "4%"}, "mean coordination number": {"bar": "missed, with an error in a change of 13% (15% among films), against a bar of 10% and 69% for predicting no change", "least_change_taken_as_resolved": "17%"}}}, "atoms_in_the_cell": {"Ga": 6, "O": 67, "Sn": 23, "W": 4}, "density_g_per_cm3": 6.422, "youngs_modulus_gpa": 121.306, "mean_coordination": 5.758, "mean_bond_length_angstrom": 2.022, "formation_energy_ev_per_atom": -1.845, "bulk_modulus_gpa": 99.756, "shear_modulus_gpa": 46.752, "failures": [], "structure_from_the_learned_potential": {"cubic_cell_side_angstrom": 10.927, "positions_angstrom": {"Ga": [[3.326, 2.469, 4.783], [8.416, 6.422, 3.911], [10.242, 10.814, 4.374], [10.576, 6.783, 9.185], [9.299, 6.952, 0.904], [3.045, 7.901, 1.982]], "O": [[1.674, 4.387, 2.178], [3.302, 3.891, 0.234], [9.827, 8.856, 0.638], [3.866, 8.438, 8.94], [7.038, 7.619, 3.632], [10.612, 5.987, 10.883], [5.124, 6.025, 5.474], [8.719, 7.335, 9.709], [7.524, 8.173, 1.219], [6.516, 1.877, 8.074], [5.108, 0.383, 0.765], [0.268, 7.569, 7.574], [6.415, 9.473, 9.589], [10.446, 2.323, 7.845], [1.243, 6.829, 4.856], [10.054, 4.152, 5.281], [0.961, 9.858, 4.411], [7.051, 2.408, 5.009], [0.222, 0.463, 1.814], [8.932, 10.151, 8.751], [9.958, 9.979, 6.153], [1.553, 2.657, 4.19], [8.598, 2.911, 10.926], [8.093, 5.471, 1.077], [7.179, 3.021, 2.125], [2.968, 1.59, 1.674], [0.47, 2.894, 0.363], [6.066, 7.181, 7.936], [7.059, 4.838, 9.581], [4.487, 5.167, 8.012], [10.057, 1.545, 5.145], [7.646, 4.747, 4.072], [1.522, 0.989, 9.226], [9.451, 9.332, 3.531], [1.154, 3.773, 9.29], [4.43, 0.151, 6.561], [4.359, 3.76, 3.699], [5.935, 10.401, 3.358], [3.988, 0.402, 9.532], [1.14, 8.208, 2.076], [7.962, 10.795, 0.894], [2.778, 6.349, 0.911], [3.703, 2.798, 8.699], [4.189, 6.651, 3.007], [9.716, 5.542, 7.912], [2.178, 1.88, 6.421], [4.787, 8.399, 1.123], [10.02, 2.882, 2.507], [3.388, 9.205, 3.381], [10.07, 0.884, 10.356], [5.639, 5.191, 1.343], [0.788, 8.82, 9.815], [4.369, 8.57, 5.955], [9.552, 7.07, 5.172], [4.73, 2.865, 6.04], [6.914, 4.595, 6.958], [5.775, 3.01, 10.568], [2.808, 9.804, 0.783], [3.538, 0.707, 4.2], [8.234, 7.904, 7.102], [1.377, 4.523, 6.619], [8.652, 0.783, 3.212], [2.838, 6.771, 7.123], [7.228, 10.513, 6.223], [1.722, 6.166, 9.32], [2.155, 9.996, 7.129], [9.777, 6.68, 2.666]], "Sn": [[7.789, 6.103, 8.187], [10.89, 5.994, 6.19], [5.969, 4.216, 5.106], [3.708, 4.885, 2.084], [7.661, 9.811, 2.711], [1.418, 4.994, 0.183], [2.0, 8.281, 8.347], [6.065, 1.216, 6.306], [2.921, 9.921, 5.217], [9.249, 1.381, 1.275], [4.627, 9.6, 10.399], [8.789, 2.881, 4.102], [3.087, 0.873, 7.854], [4.152, 10.816, 2.431], [1.152, 2.416, 2.238], [5.957, 7.062, 2.042], [0.773, 9.655, 0.707], [0.072, 7.958, 3.768], [4.036, 2.002, 10.842], [0.439, 2.795, 5.997], [8.148, 9.272, 10.44], [5.776, 3.645, 8.506], [2.593, 4.693, 8.207]], "W": [[0.186, 2.101, 9.505], [7.219, 3.953, 0.625], [4.643, 7.052, 6.848], [8.535, 9.629, 7.098]]}}, "structure_relaxed_by_dft": {"cubic_cell_side_angstrom": 10.862, "positions_angstrom": {"Ga": [[3.18, 2.553, 4.812], [8.231, 6.76, 4.03], [10.736, 10.777, 4.157], [10.485, 6.879, 9.186], [9.252, 6.766, 0.989], [3.021, 7.961, 1.962]], "O": [[1.615, 4.404, 2.161], [3.335, 3.935, 0.158], [9.705, 8.666, 0.71], [3.857, 8.291, 8.972], [6.98, 8.165, 3.618], [10.594, 5.984, 10.829], [5.035, 6.092, 5.505], [8.657, 7.29, 9.52], [7.453, 7.463, 0.967], [6.579, 1.79, 7.494], [5.064, 0.408, 0.844], [0.312, 7.471, 7.528], [6.337, 9.416, 9.63], [10.292, 2.137, 7.836], [1.173, 6.54, 4.734], [9.859, 4.06, 5.33], [1.141, 9.515, 4.685], [7.032, 2.72, 4.639], [0.549, 0.432, 2.48], [8.727, 10.209, 8.884], [10.115, 9.915, 6.512], [1.438, 2.888, 4.256], [9.057, 2.362, 10.268], [8.352, 5.01, 0.812], [7.21, 2.632, 1.378], [2.959, 1.713, 1.638], [0.674, 2.844, 0.382], [6.024, 7.034, 8.1], [7.128, 4.647, 9.323], [4.458, 5.019, 7.91], [10.134, 1.389, 5.106], [6.968, 5.5, 3.561], [1.329, 0.869, 9.249], [9.51, 9.427, 3.713], [0.923, 3.661, 9.152], [4.337, 0.247, 6.455], [4.303, 3.743, 3.562], [5.792, 0.169, 3.778], [3.945, 0.349, 9.495], [1.11, 8.266, 2.144], [7.752, 10.442, 1.23], [2.724, 6.378, 0.938], [3.559, 2.678, 8.605], [4.222, 6.555, 3.008], [9.68, 5.479, 7.859], [2.118, 1.839, 6.413], [4.823, 8.357, 1.204], [9.876, 2.891, 2.351], [3.597, 9.197, 3.401], [10.406, 0.46, 0.077], [5.669, 5.085, 1.136], [0.744, 8.56, 9.84], [4.53, 8.585, 6.065], [9.452, 7.079, 5.298], [4.723, 2.936, 5.879], [6.946, 4.667, 6.697], [5.725, 2.872, 10.11], [2.737, 9.735, 0.805], [3.191, 0.786, 4.174], [8.051, 8.092, 7.06], [1.37, 4.452, 6.603], [8.524, 0.957, 3.176], [2.817, 6.761, 7.075], [7.504, 10.627, 5.775], [1.841, 5.99, 9.287], [2.203, 9.853, 7.183], [9.607, 6.655, 2.786]], "Sn": [[7.8, 6.126, 8.009], [10.835, 5.92, 6.197], [5.864, 4.381, 4.877], [3.599, 4.882, 2.041], [7.565, 10.08, 3.313], [1.393, 4.919, 0.152], [1.996, 8.177, 8.358], [5.979, 1.139, 5.705], [3.079, 9.848, 5.282], [8.85, 1.344, 1.177], [4.567, 9.519, 10.422], [8.937, 2.727, 4.104], [2.915, 0.785, 7.879], [3.985, 0.085, 2.467], [1.082, 2.418, 2.315], [5.971, 7.028, 2.188], [0.64, 9.67, 0.7], [0.08, 7.876, 3.82], [3.992, 2.002, 10.708], [0.37, 2.735, 6.123], [8.009, 9.065, 10.526], [5.797, 3.482, 8.089], [2.572, 4.486, 8.203]], "W": [[10.826, 2.057, 9.595], [6.963, 4.07, 0.312], [4.616, 7.031, 6.96], [8.526, 9.789, 7.137]]}}, "run_times": ["melt and quench on the learned potential PET-MAD-S 1.6 (with VASP's single points, to correct its pressure), 6 runs (100 to 103 atoms): 2,452 to 5,010 s each on 16 vCPUs (AMD EPYC, Intel Xeon).", "r²SCAN+rVV10 relaxation in VASP, 6 runs (100 to 103 atoms): 1,512 to 6,333 s each on 16 vCPUs (AMD EPYC, Intel Xeon).", "r²SCAN response to a field in VASP, 4 runs (100 atoms): 1,298 to 4,318 s each on 16 vCPUs (AMD EPYC, Intel Xeon).", "r²SCAN+rVV10 force constants in VASP, 4 runs (100 atoms): 1,634 to 1,766 s each on 16 vCPUs (AMD EPYC, Intel Xeon).", "r²SCAN+rVV10 elastic constants in VASP, 5 runs (100 to 103 atoms): 1,353 to 2,774 s each on 16 vCPUs (AMD EPYC, Intel Xeon).", "HSE06 levels in VASP, 4 runs (100 atoms): 253 to 445 s each on 16 vCPUs (AMD EPYC, Intel Xeon).", "r²SCAN optical spectrum in VASP, 4 runs (100 atoms): 1,087 to 2,143 s each on 16 vCPUs (AMD EPYC, Intel Xeon).", "r²SCAN+rVV10 elastic constants in VASP, with no result: 2,136 s on 16 vCPUs (Intel Xeon)."]}